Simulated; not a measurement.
{"formula": "CsCuO", "space_group": "Cmcm", "property": "refractive index and optical absorption", "method": {"name": "r²SCAN+rVV10 by independent particles, moved to HSE06's gap, without excitons, local fields, phonons or spin–orbit coupling", "program": "dft", "known_error": "In our tests on 54 crystals with direct gaps over 1.2 eV, it missed the refractive index measured below the gap by 3% on average, while Abbe numbers were about a quarter too high, and absorption near the edge was often only half the measured."}, "notes": ["The onsets share the error of HSE06's gap. In our tests on 80 compounds of Cu or Ag, HSE06 missed the measured gap by 0.35 eV on average, and was usually too narrow.", "Coordinates of k are in the reciprocal axes of the conventional cell.", "The remaining notes are on the crystal's structure and ground state.", "r²SCAN+rVV10 puts Cu's and Ag's filled d levels too high, so such a compound's gap is typically 0.8 to 1.5 eV too narrow, and can close."], "structure": {"cell": {"a": 5.958, "b": 10.303, "c": 4.925}, "sites": [["Cs", "4c", 0, 0.317, 0.25], ["Cu", "4a", 0, 0, 0], ["O", "4c", 0, 0.8709, 0.25]], "relaxed_in": "r²SCAN+rVV10", "starting_structure": "a measured one from the Crystallography Open Database"}, "values": {"refractive_index_at_long_wavelengths": 1.94, "electronic_permittivity": 3.8, "refractive_index_at_589_nm": 2.17, "refractive_index_at_589_nm_by_polarisation": {"along a": 1.87, "along b": 1.92, "along c": 2.71}, "birefringence_at_long_wavelengths": 0.35, "birefringence_at_589_nm": 0.839, "abbe_number": null, "onset_of_direct_absorption_at_1_per_μm_eV": 2.22, "onset_above_band_gap_eV": 0.02, "onset_of_direct_absorption_at_10_per_μm_eV": 3.43, "direct_absorption_at_589_nm_per_μm": 0, "efficiency_of_an_ideal_solar_cell_0.5_μm_thick_by_direct_absorption_percent": 17.9}, "ground_state": {"method": "r²SCAN+rVV10", "program": "dft", "energy_above_hull_meV_per_atom": 0, "magnetic_order": "none"}, "notes_on_the_results": {"notes": ["Every transition is moved up by 1.02 eV, which makes the least direct gap 2.22 eV, as in HSE06. That is also its band gap, to within 0.02 eV.", "The transition across r²SCAN+rVV10's least direct gap, at a point near k = (0, 0.2, 0), is weak: its Kane energy 2|p|²/m is 0.83 eV, as a mean over polarisations (0.00 along a, 0.00 along b and 2.5 along c). No transition at that point up to 3.0 eV higher has a mean Kane energy of 1 eV.", "Some polarisation reaches 1 per μm at 2.22 eV, and at 3.62 eV all of them do, a spread of 1.40 eV. By axis, it is first reached at 3.62 eV along a, 2.85 eV along b and 2.22 eV along c.", "Up to 9 eV, the mean ε₂, smoothed, has 5 peaks, of which the lowest in energy and the most prominent are 1.5 at 2.6 eV, 1.5 at 3.6 eV, 3.7 at 5.6 eV and 2.8 at 7.8 eV.", "The mean index rises by 0.0762 from 656 to 486 nm, for an Abbe number of 15.4, which doesn't count, since the crystal absorbs at or near those wavelengths.", "The mean indices, the absorption, its onsets and the efficiency are from n and k averaged over the three principal polarisations, whose permittivities are the eigenvalues of the complex tensor. The electronic permittivity is the mean of those eigenvalues in the static limit, and so needn't be the mean index squared.", "Sunlight (AM1.5G) offers 10.6 mA/cm² above the band gap of 2.20 eV, of which a film 500 nm thick on a mirror, with no reflection at its front, absorbs 10.2. With only the radiative loss of a perfect absorber with that gap, a film's efficiency would be 17.9%."]}, "run_times": {"this_property": ["HSE06 single point with band energies (6 atoms, 90 k-points, bands at 5 k-points): 10 s on 16 vCPUs (AMD EPYC).", "r²SCAN+rVV10 single point with independent-particle optics, 2 runs (6 atoms, 120 k-points): 14 s (1 k-point for the optics, 10 empty bands) and 89 s (29 empty bands) on 4 vCPUs (AMD EPYC).", "Together these used 9.5 vCPU-minutes."]}}